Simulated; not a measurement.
{"formula": "SrY2O4", "space_group": "Pnma", "property": "point defect", "of": {"defect": "Cl on O's site", "site": ["O", "4c", 0.075, 0.25, 0.5773]}, "method": {"name": "r²SCAN supercell at one k-point, searched from several starting structures in PBEsol, corrected for its size, and set against HSE06's band edges, with the energies of the states that are stable or nearly so from a larger supercell of 168 atoms", "program": "VASP 6.6.1, with our DFT code for the band edges and the permittivity, and pydefect 0.10.1 for the correction", "known_error": "Twenty donors' levels were 0.15 eV from measured ones on average, but the seven deeper than 0.1 eV were 0.4 off and the worst 1.4; formation energies were 0.5 eV off for Schottky and Frenkel pairs, nearly all in halides, and a like calculation of neutral oxygen vacancies was 0.8 eV off; those tests had no larger supercell."}, "notes": ["Only the nearest neighbours are listed, so longer bonds may be left out. An element's sites are numbered in the order in which the structure lists them. HSE06 often makes so wide a gap too narrow, by a few tenths of an eV or, in the widest, by over 2 eV, so levels may lie further from one edge or both than is given, and one just inside the true gap may be missed. The edges' error also passes into the formation energies of charged states, and of those with a shallow or localised carrier.", "The remaining notes are on the crystal's structure and ground state.", "The gap in r²SCAN is typically 20 to 30% too narrow, by our tests."], "caution": "Some of these results are doubtful; see the notes after them.", "structure": {"cell": {"a": 10.072, "b": 3.409, "c": 11.92}, "sites": [["Sr", "4c", 0.2472, 0.25, 0.1496], ["Y", "4c", 0.0769, 0.25, 0.3879], ["Y", "4c", 0.0771, 0.25, 0.8895], ["O", "4c", 0.075, 0.25, 0.5773], ["O", "4c", 0.2886, 0.25, 0.8249], ["O", "4c", 0.3742, 0.25, 0.5199], ["O", "4c", 0.4853, 0.25, 0.2839]], "relaxed_in": "r²SCAN", "starting_structure": "a measured one from the Crystallography Open Database"}, "values": {"host_band_gap_eV": 5.31, "stable_charges": [1, 0], "further_charges_may_be_stable": true, "transition_levels": [{"charges": "+1/0", "above_valence_band_eV": null, "below_conduction_band_eV": null}], "formation_energy_with_fermi_level_at_valence_band_top_eV": {"+1": -2.02, "0": null}, "formation_energy_with_fermi_level_in_mid_gap_eV": 0.63, "growth_for_these_energies": {"favours_the_defect": "most", "chemical_potentials_from_elements_at_0_K_eV": {"Cl": -4.36, "O": -6.03}, "in_equilibrium_with": ["elemental Sr", "solid Y₂O₃ from the Materials Project", "solid Sr₄OCl₆ from the Materials Project"]}, "unpaired_electrons": {"+1": 0, "0": 1}}, "ground_state": {"method": "r²SCAN", "program": "our DFT code", "energy_above_hull_meV_per_atom": 0, "magnetic_order": "none"}, "notes_on_the_results": {"notes": ["Charges from +1 to −1 were calculated, in a supercell of 84 atoms whose images lie 10.1 Å apart. There, at one mean-value k-point, away from Γ, VASP relaxed 37 defect structures with PBEsol, and then, with r²SCAN, the best at each charge that the defect held. A relaxation stops, often at its first step in the second functional, once it is predicted to gain under 4 meV more in the first or 8 meV in the second, and that gain is counted. One that runs out of steps may have up to 50 meV left. The size correction (after Kumagai and Oba) uses a static permittivity of 17 to 22 by axis. Each of three sites of O had its own search through the charges. The numbers here are for the site O1, on which the defect costs least in r²SCAN, to within 0.05 eV, at a charge of 0. Of the four sites that O has, only three were calculated.", "Aligned by the mean electrostatic potential, HSE06's valence-band top lies 0.75 eV below r²SCAN's, and its conduction-band bottom 0.27 eV above r²SCAN's, whose gap is 4.29 eV with the supercell's settings. Unless it is said below, a deep level stays put while those edges move, so its depth changes by that edge's shift.", "With r²SCAN, VASP also relaxed the states that are stable or nearly so in a larger supercell, of 168 atoms whose images lie 14.4 Å apart, and corrected them likewise. That changed their energies by −0.10 eV at +1 and 0.00 eV at 0 with the electron trapped. The results include those changes, while the structures, the relaxation that follows a capture and any other state's energy are the first cell's. Counting from the valence-band top, the first cell alone gave (+1/0) at 4.82 eV. Not all of that is settled.", "It isn't known whether the defect can turn negative.", "At a charge of +1, it has 3 Y at 2.63 to 2.67 Å, 2 Sr at 2.70 Å and 5 O at 2.95 to 3.07 Å, where O had 3 Y at 2.26 to 2.33 Å, 2 Sr at 2.62 Å and 5 O at 2.93 to 3.09 Å, and lies 0.3 Å off the site. At a charge of 0 the defect has the localised electron. It is shared by two Y, which close from 3.29 to 3.15 Å and hold 32% and 26% of its orbital.", "The following capture's numbers are only for information, and aren't settled, since the energy of one of its two charges isn't. At a charge of 0 the defect can capture a hole from the valence-band top, which frees 4.92 eV. The atoms then move, by 2.5 amu^½ Å in mass-weighted distance, and give 1.07 eV to phonons, so the emission peaks at 3.85 eV. Of that relaxation, 0.34 eV is the correction for the cell's size, mostly for the ions' polarisation beyond it. The motion and its forces are only those within the cell. By the forces that set off that motion, the phonons' mean energy is 53 meV, and so the Huang–Rhys factor is 20. That makes the band 0.56 eV wide at half its height in the cold, and 0.64 eV at 300 K. The two states' parabolas cross 3.5 eV up, which is the classical barrier to capture without light. Any error in HSE06's gap passes into these energies.", "At a charge of −1 the extra electrons spread widely from each of the search's usual starting structures that settled in PBEsol, whose conduction band lies too low. So four distorted starting structures were relaxed again at a k-point where that band lies 0.69 eV higher. None gave a settled structure with those electrons localised in the gap. A DX centre isn't ruled out.", "The levels on the other sites are only for information, and are from r²SCAN's energies in the first supercell, counted from HSE06's valence-band top. On O4 it costs 0.01 eV less in mid-gap, and has (+1/0) at 4.89 eV. On O2 it costs 0.12 eV more in mid-gap, and has (+1/0) at 4.93 eV.", "At a charge of 0 the electron is loosely trapped. In our tests such ones came out up to 1.1 eV deeper than in HSE06, so that charge's energy and levels aren't settled.", "These numbers aren't settled, and are only for information. With the Fermi level at the valence-band top, the formation energy came out at 2.90 eV at a charge of 0. A localised carrier's energy is from an orbital of the distorted cell without it, and moves with its band edge from r²SCAN to HSE06. Counted from the valence-band top, the runs put the level (+1/0) at 4.92 eV.", "Cl₂ and O₂ are taken as no richer than at 1000 K and 1 bar, and all else is at 0 K. With the Fermi level less than 2.02 eV above the valence-band top its energy is below zero, so it would form until it had pushed the Fermi level back. The supercell's shape and volume were held, and the strain around this Cl reaches its images, so the formation energies may be too high or too low."]}, "run_times": {"this_property": ["Our DFT code, r²SCAN single point (28 atoms, 24 k-points): 5 s on 16 vCPUs (AMD EPYC).", "Our DFT code, HSE06 single point with band energies (28 atoms, 12 k-points, bands at 5 k-points): 2.6 min on 16 vCPUs (AMD EPYC).", "Our DFT code, r²SCAN single point with band energies (28 atoms, 48 k-points, bands at 4 k-points): 25 s on 4 vCPUs (Intel Xeon 6975P-C).", "Our DFT code, r²SCAN DFPT Γ-point phonons, permittivity and Born charges with their ground state (28 atoms, 24 k-points, further k-points of its own for the field's response): 80 s on 16 vCPUs (AMD EPYC).", "pydefect, finite-size charge corrections, 49 runs: 2 to 8 s each on 4 vCPUs, summing to 2.7 min.", "Its runs, timed or not, include those on the perfect crystal, and any on an element, but not those behind its hull of competing phases."]}}